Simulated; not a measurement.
{"formula": "TlHgMnCl5", "space_group": "C2/c", "property": "effective masses", "method": {"name": "r²SCAN+U+rVV10 without spin–orbit coupling or phonons, as the bare bands' conductivity masses, averaged over each edge's carriers at 300 K", "program": "The DFT code and BoltzTraP2 26.3.1"}, "notes": ["A carrier's mass is the harmonic mean over directions.", "The distance to the next band is the least at one k-point, among the states within 0.1 eV of the edge.", "The moments are held in their order, which a real crystal may have lost at 300 K. Another order, even of nearly the same energy, can halve or double a heavy mass.", "These masses can depend strongly on the U, and with the same U two codes differed by a quarter in one of our tests. Real carriers in such a crystal may hop as small polarons, which are left out.", "The remaining notes are on the crystal's structure and ground state.", "In our tests on five chlorides and bromides, the gap in r²SCAN with a U was up to 1.5 eV too narrow.", "r²SCAN+U+rVV10 can choose the wrong magnetic order, or give one to a crystal that really has none."], "caution": "Some of these results are doubtful; see the notes after them.", "values": {"electron_mass_mₑ": 1.8, "electron_masses_by_direction_mₑ": {"along c": 0.89, "along b": 3.3, "normal to the bc plane": 4.0}, "electron_density_of_states_mass_mₑ": 2.1, "effective_density_of_conduction_states_at_300_K_per_cm3": 7.6e+19, "distance_to_the_next_conduction_band_of_its_spin_eV": 0.09, "hole_mass_mₑ": 3.2, "hole_masses_by_direction_mₑ": {"at 8° from the normal to the bc plane": 1.2, "at 8° from c": 14, "along b": 33}, "hole_density_of_states_mass_mₑ": 4.2, "effective_density_of_valence_states_at_300_K_per_cm3": 2.2e+20, "distance_to_the_next_valence_band_of_its_spin_eV": 0.0}, "structure": {"cell": {"a": 8.745, "b": 12.081, "c": 9.031, "beta": 110.85}, "sites": [["Tl", "4e", 0, 0.3547, 0.25], ["Hg", "4a", 0, 0, 0], ["Mn", "4e", 0, 0.6816, 0.25], ["Cl", "4e", 0, 0.0887, 0.25], ["Cl", "8f", 0.1259, 0.2059, 0.6133], ["Cl", "8f", 0.18, 0.4291, 0.9569]], "relaxed_in": "r²SCAN+U+rVV10 (U = 1.7 eV on Mn)", "starting_structure": "a calculated one from the Alexandria database"}, "ground_state": {"method": "r²SCAN+U+rVV10", "program": "dft", "energy_above_hull_meV_per_atom": 67, "magnetic_order": "antiferromagnetic"}, "notes_on_the_results": {"notes": ["The magnetic cell is twice as large as the crystal's primitive cell. That folds the bands, so the next band can be the same one, brought from another wavevector."], "on_the_method": {"known_error": "We have no test on magnets or on bands as narrow as its holes', whose masses depend strongly on the functional and the U, and whose real carriers often hop as small polarons."}}, "run_times": {"this_property": ["r²SCAN+U+rVV10 single point with band energies, 8 runs (32 atoms, 48 k-points, spin-polarised): from 60 s (bands at 22 k-points) to 5.5 min (bands at 255 k-points) on 16 vCPUs (Intel Xeon), summing to 31 min.", "BoltzTraP2, band interpolation and Boltzmann transport (32 atoms, 20 bands, 462 irreducible k-points): 17 s on 4 vCPUs (AMD EPYC).", "Together these used 8.4 vCPU-hours."]}}